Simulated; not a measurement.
{"formula": "YScW2C3", "space_group": "Cm", "property": "Bader charges", "method": {"name": "r²SCAN, with Bader's analysis of the density", "program": "our DFT code", "known_error": "In our tests on over 100 crystals, our DFT code's and VASP's mean charges of an element differed by 0.01 e in the median, and by about 0.3 e at most, in perchlorates, where our DFT code's match a calculation with all the electrons."}, "notes": ["A Bader charge is not an oxidation state: in a salt it's usually smaller, and in an alloy it also counts how the atoms share the space.", "Our own script averages the atoms' charges, and gives any maximum of the density on a bond between two like atoms of a non-metal or metalloid to those atoms.", "Electrons between the atoms, as in an electride, count as an atom's unless the density has a maximum there.", "The values leave out spin–orbit coupling."], "values": {"mean_charges_e": {"Y": 1.71, "Sc": 1.69, "W": 0.99, "C": -1.79}, "mean_basin_volumes_Å3": {"Y": 13.7, "Sc": 10.4, "W": 17.2, "C": 13.1}}, "structure": {"cell": {"a": 11.491, "b": 3.259, "c": 5.593, "beta": 111.18}, "sites": [["Y", "2a", 0, 0, 0], ["Sc", "2a", 0.2239, 0, 0.6554], ["W", "2a", 0.4524, 0, 0.4902], ["W", "2a", 0.7613, 0, 0.1447], ["C", "2a", 0.357, 0, 0.0789], ["C", "2a", 0.6106, 0, 0.8065], ["C", "2a", 0.8522, 0, 0.5559]], "relaxed_in": "r²SCAN", "starting_structure": "a calculated one from the Open Quantum Materials Database"}, "ground_state": {"method": "r²SCAN", "program": "our DFT code", "energy_above_hull_meV_per_atom": 25, "magnetic_order": "none"}, "run_times": {"this_property": ["Our DFT code, r²SCAN single point with Bader charges (7 atoms, 972 k-points): 12 s on 16 vCPUs (AMD EPYC)."]}}